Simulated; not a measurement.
{"formula": "Na3Sr2TaO6", "space_group": "C2/m", "property": "band gap", "method": {"name": "HSE06, without phonons or spin–orbit coupling, but for the values that name the coupling", "program": "dft"}, "notes": ["The change that spin–orbit coupling makes to the gap is from HSE06 made self-consistent with it.", "Coordinates of k are in the reciprocal axes of the conventional cell."], "structure": {"cell": {"a": 5.977, "b": 10.498, "c": 5.799, "beta": 109.74}, "sites": [["Na", "2a", 0, 0, 0], ["Na", "4g", 0, 0.3533, 0], ["Sr", "4h", 0, 0.1683, 0.5], ["Ta", "2d", 0, 0.5, 0.5], ["O", "4i", 0.2863, 0, 0.7046], ["O", "8j", 0.2064, 0.3629, 0.7151]], "relaxed_in": "r²SCAN", "starting_structure": "a calculated one, made by putting other elements into a structure from the Materials Project or the Crystallography Open Database and relaxing it with the learned potential PET-OMat"}, "values": {"band_gap_eV": 5.31, "gap_type": "indirect, but nearly direct", "valence_top_at": "zone-boundary point k = (0, 1, 0.5)", "conduction_bottom_at": "Γ", "least_direct_gap_eV": 5.33, "least_direct_gap_at": "Γ", "band_gap_with_spin_orbit_eV": 5.31, "least_direct_gap_with_spin_orbit_eV": 5.33}, "ground_state": {"method": "r²SCAN", "program": "dft", "energy_above_hull_meV_per_atom": 22, "band_gap_eV": 4.36, "band_gap_with_spin_orbit_eV": 4.36, "magnetic_order": "none"}, "notes_on_the_results": {"on_the_method": {"known_error": "In our tests on 35 oxides of early transition metals to which it gave over 4 eV, HSE06's gap was always wider than the measured one, mostly an edge of absorption, by 1.0 eV on average."}}, "run_times": {"this_property": ["HSE06 single point with band energies, 2 runs (12 atoms): 7 s (3×3×3 k-mesh, bands at 1 k-point) and 10 s (36 k-points, bands at 3 k-points) on 16 vCPUs (AMD EPYC).", "HSE06+SOC single point with band energies (12 atoms, 3×3×3 k-mesh, bands at 1 k-point): 35 s on 16 vCPUs (AMD EPYC).", "Together these used 14 vCPU-minutes."]}}